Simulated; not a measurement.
{"formula": "VOF", "space_group": "Pnma", "property": "magnetic ordering temperature, exchange couplings and magnons", "method": {"name": "r²SCAN+U (U = 1 eV on V) fit to collinear orders' energies, with a classical Monte Carlo", "program": "The DFT code and UppASD 6.0.2", "known_error": "On oxides and fluorides with a U it was mostly too low, and came within a quarter of the measured ordering temperature for 7 of 9 in our first test but only 1 of 11 in a second, where it gave 0.1 to 2 times the measured one, and it was far too high for a ferromagnetic iodide."}, "notes": ["These values belong to the calculated collinear order, which may well not be the real one, and another order would have others.", "The couplings are from the energies of collinear orders, with the relaxed crystal held. 40 runs were made, in cells of up to 36 atoms. The k-meshes have 84 to 270 points.", "The Curie–Weiss temperature is much rougher than an ordering temperature, and can have the wrong sign where couplings compete.", "A coupling's neighbours are the number of such pairs that an atom of its first site has, on average.", "With the same couplings, quantum spins S would have mean-field and Curie–Weiss temperatures (S + 1)/S times as large as these classical ones.", "With a U the couplings and magnons may still be too strong. Classical spins order too low, which can hide that in the temperature.", "The remaining notes are on the crystal's structure and ground state.", "In our tests on oxides, the gap in r²SCAN with a U missed measured ones by 0.5 eV on average, and was about as often too wide as too narrow.", "r²SCAN+U can choose the wrong magnetic order, or give one to a crystal that really has none."], "caution": "Some of these results are doubtful; see the notes after them.", "values": {"curie_temperature_K": 34, "mean_field_temperature_K": 65, "curie_weiss_temperature_K": 65, "model_keeps_the_order": true, "magnon_bandwidth_meV": 33, "spin_wave_stiffness_meV_Å2": 11, "exchange_stiffness_pJ_per_m": 0.28, "mean_spins_with_what_they_induce_μB": {"V": 2.0}, "chief_couplings": [{"pair": "V–V", "distance_Å": 3.11, "neighbours": 2, "J_meV": 4.27}, {"pair": "V–V", "distance_Å": 3.23, "neighbours": 2, "J_meV": 3.57}, {"pair": "V–V", "distance_Å": 3.25, "neighbours": 2, "J_meV": 0.87}, {"pair": "V–V", "distance_Å": 3.71, "neighbours": 2, "J_meV": -0.88}, {"pair": "V–V", "distance_Å": 3.83, "neighbours": 4, "J_meV": -0.03}, {"pair": "V–V", "distance_Å": 4.93, "neighbours": 4, "J_meV": 0.08}, {"pair": "V–V", "distance_Å": 4.93, "neighbours": 2, "J_meV": 0.03}, {"pair": "V–V", "distance_Å": 5.55, "neighbours": 2, "J_meV": 0.05}, {"pair": "V–V", "distance_Å": 5.62, "neighbours": 2, "J_meV": 0.08}, {"pair": "V–V", "distance_Å": 5.9, "neighbours": 4, "J_meV": 0.0}, {"pair": "V–V", "distance_Å": 5.99, "neighbours": 4, "J_meV": 0.0}, {"pair": "V–V", "distance_Å": 6.04, "neighbours": 2, "J_meV": 0.29}, {"pair": "V–V", "distance_Å": 6.1, "neighbours": 2, "J_meV": 0.03}, {"pair": "V–V", "distance_Å": 6.23, "neighbours": 2, "J_meV": 0.03}, {"pair": "V–V", "distance_Å": 6.23, "neighbours": 2, "J_meV": -0.02}, {"pair": "V–V", "distance_Å": 6.5, "neighbours": 2, "J_meV": -0.01}, {"pair": "V–V", "distance_Å": 6.92, "neighbours": 4, "J_meV": 0.0}, {"pair": "V–V", "distance_Å": 7.03, "neighbours": 4, "J_meV": 0.0}, {"pair": "V–V", "distance_Å": 7.34, "neighbours": 4, "J_meV": 0.0}, {"pair": "V–V", "distance_Å": 7.42, "neighbours": 2, "J_meV": 0.04}]}, "measured": ["Measured on VOF (rutile, P42/mnm): Curie-Weiss temperature -10 K."], "structure": {"cell": {"a": 9.849, "b": 3.252, "c": 3.712}, "sites": [["V", "4c", 0.101, 0.25, 0.2357], ["O", "4c", 0.0212, 0.25, 0.7433], ["F", "4c", 0.2775, 0.25, 0.5616]], "relaxed_in": "r²SCAN+U (U = 1 eV on V)", "starting_structure": "a calculated one from the Materials Project"}, "ground_state": {"method": "r²SCAN+U", "program": "dft", "energy_above_hull_meV_per_atom": 35, "magnetic_order": "ferromagnetic", "kind_of_order_is_decided_in_this_method": false}, "notes_on_the_results": {"notes": ["They are fitted to E = −Σ J e·e over pairs of unit vectors, so a positive J favours parallel spins. There are 22 couplings, out to 7.5 Å, which take in those of longer bonds. Of the couplings, 2 are too small to tell from none, and taken as none. The fit misses the energies by 0.00 meV per spin, where those energies span 17 meV per spin.", "All of one atom's couplings add up to: V +16.9 meV.", "In the model this order is stable against every small turn, so no spiral, canting or other order lies lower.", "In one direction its order has next to no stiffness, since its layers or chains are hardly coupled or since couplings cancel, and a lone layer or chain of such spins never quite orders. So the Monte Carlo's figure is only an estimate: the temperature at which the order spreads across the finite sample that was simulated, or across one of its layers. Whether and where the real crystal orders would depend on its anisotropy and on quantum fluctuations, which are left out.", "The magnons are from linear spin-wave theory without anisotropy. Their stiffness is the geometric mean of three principal values that run from 1.2 to 35 meV Å².", "The remaining notes are on the crystal's structure and ground state.", "The crystal lies 35 meV per atom above another structure of this formula, one from our own calculations in space group Pmn2_1.", "The magnetic order is undecided, since the lowest states are too close to rank with confidence.", "The gap depends on the order: in r²SCAN+U and on the same k-points, another state, with opposed spins and no net moment, has a gap that is 0.08 eV wider."]}, "run_times": {"this_property": ["r²SCAN+U single point, 40 runs (spin-polarised): from 5 s (12 atoms, 270 k-points) to 3.2 min (36 atoms, 84 k-points) on 16 vCPUs, summing to 28 min.", "UppASD, classical Heisenberg Monte Carlo temperature scan with the model's ground state and spin waves (4 spins and 108 couplings per cell, supercells of some thousands of spins): 43 s on 16 vCPUs (AMD EPYC).", "Together these used 7.8 vCPU-hours."]}}